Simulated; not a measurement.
{"step": "CH3CH2CH2CH2* → CH3CH2CH2CH* + H*", "face": "W(110)", "about": "Part of a network of reactions for the thermal atomic layer deposition of W on itself. The slab was cut from the crystal at rev-vdW-DF2's lattice (a = 3.172 Å), and is 6.7 Å thick, with its lowest 50% of atoms held. In rev-vdW-DF2's tests of this slab with Cl, CO and an adatom, a finer k-mesh than the energies' moved an energy of adsorption by up to 0.04 eV (2.1%), a wider cell (where the site was the same) by 0.010 eV (0.5%), and more held layers by 0.02 eV (0.8%), where the percentages are of those energies' mean size.", "method": "Plane-wave PAW DFT in our DFT code. rev-vdW-DF2 made the structures and vibrations, from starts that learned potentials proposed, and r²SCAN+rVV10, optB88-vdW and RPBE are single points on those structures. optB88-vdW is close kin to rev-vdW-DF2, so their agreement shows little, and RPBE has no dispersion, so it binds large fragments too weakly. A star marks what is adsorbed. Each fragment is alone in its cell on a clean face, where a film that grows is crowded and rough. Energies are electronic, with no zero-point energy unless they say so. The slab is W64, with its lowest 32 atoms held, in a cell of 1.14 nm² by 27.5 Å, with a dipole correction. Its k-mesh is 3×3 for structures and 3×3 for energies, which are extrapolated from a Gaussian smearing of 0.2 eV. Each energy had a search for lower electronic states. rev-vdW-DF2's also tested for a magnet, and the other methods have spin only where it found one. Wavenumbers are with the slab held still, so by the reduced mass the stretch of a bond to one of its atoms is too low, by up to about half where that atom is much the lighter. Reactants and products are each at their lowest found, and apart, from runs that aren't among those timed here. Atoms count as bonded within 1.22 times the sum of their covalent radii plus 0.1 Å, and hollows of different stacking aren't told apart.", "search": "The learned potential PET-MAD began 18 scans and 40 guesses with the bonds half made, and refined the lowest, which it also tried at 24 other places. Another learned potential climbed from 32 copies of the lowest tops. DFT tried 4 of the lowest paths, and a lower one may exist. Moves between sites and conformers are taken to be faster than the step. One calculator jumped between all these structures, which is the likely cause of any warning on its trajectory's energy.", "known_errors": ["Against 15 barriers of small molecules on Ru, Rh, Ir and NiAl, derived from measurements (three are those of functionals that match molecular beams, one of them RPBE), the mean absolute error was 0.41 eV (46% of the mean size) in rev-vdW-DF2, 0.50 (55%) in r²SCAN+rVV10, 0.35 (39%) in optB88-vdW and 0.16 (18%) in RPBE. On average rev-vdW-DF2 put the 7 from the gas 0.56 eV (77%) too low, the 5 splittings on the surface 0.29 eV (31%) too low and the 3 recombinations 0.28 eV (22%) too high. In rev-vdW-DF2, 29 differences between them of over 0.2 eV (0.87 on average) were 58% off, and 86% had the right sign. So rev-vdW-DF2 missed our pass mark (0.2 eV and 25%, with differences under 50% off and 85% right in sign). RPBE met it. Trends between faces are barely tested. No measured case had a halogen, a precursor or a large ligand, or was on Mo or a silicide.", "A random 162 steps were searched again on PET-MAD alone, about three times as hard and from another seed. In rev-vdW-DF2 its top was over 0.1 eV lower (about 14% of a typical barrier) in 24, and that much higher in 11. Only 10 of the lower ones were converged saddles that lead to the products, and those were at most 0.5 eV lower.", "As a test of the program alone, VASP made r²SCAN+rVV10 single points on the same structures for 1099 steps of smaller fragments without spin. Its barriers differed from our DFT code's by a mean 0.004 eV (0.6% of their mean size), and by at most 0.03."], "outcome": "The top is a saddle that was converged on DFT's forces, with a negative curvature along its mode. DFT relaxations from its two sides gave the structures before and after it. Those could stop at 0.05 eV/Å, so either may be a shelf and no true minimum.", "top_above_the_reactants_eV": {"rev-vdW-DF2": 0.44, "r²SCAN+rVV10": 0.45, "optB88-vdW": 0.48, "RPBE": 0.48, "range": "0.04 eV, 9% of their mean size (0.04 eV without RPBE)"}, "reaction_energy_eV": {"rev-vdW-DF2": -0.54, "r²SCAN+rVV10": -0.64, "optB88-vdW": -0.49, "RPBE": -0.44, "range": "0.20 eV, 38% of their mean size (0.15 eV without RPBE)", "signs": "agree"}, "rates": {"about": "By transition-state theory, at kT/h over the highest in free energy of the top and the two sides, with no tunnelling, diffusion or count of equivalent paths. Where two fragments meet, a constant is per site, and is to be multiplied by both coverages. The adsorbate's atoms vibrate harmonically on a rigid slab, with imaginary modes and those under 50 cm⁻¹ raised to that, which understates the entropy of what is loosely bound.", "°C": [200, 300, 400], "forward": {"rev-vdW-DF2_zero_point_change_to_the_top_eV": -0.15, "rev-vdW-DF2_prefactor_over_the_top_at_300_°C_per_s": "8.7e+12", "log10_rate_constant_per_s": {"rev-vdW-DF2": [9.8, 10.4, 10.9], "r²SCAN+rVV10": [9.6, 10.3, 10.7], "optB88-vdW": [9.4, 10.0, 10.5], "RPBE": [9.3, 10.0, 10.5], "range": [0.5, 0.4, 0.4], "range_without_RPBE": [0.4, 0.4, 0.4]}}, "backward": {"rev-vdW-DF2_zero_point_change_to_the_top_eV": 0.0, "rev-vdW-DF2_prefactor_over_the_top_at_300_°C_per_s": "2.0e+13", "log10_rate_constant_per_s": {"rev-vdW-DF2": [2.8, 4.7, 6.0], "r²SCAN+rVV10": [1.5, 3.7, 5.1], "optB88-vdW": [2.9, 4.8, 6.1], "RPBE": [3.5, 5.2, 6.5], "range": [2.0, 1.5, 1.4], "range_without_RPBE": [1.4, 1.1, 1.0]}}}, "in_rev-vdW-DF2": {"apart": {"CH3CH2CH2CH2*": "C to 3 W; H to 1 W (×2); C to 1 W", "CH3CH2CH2CH*": "C to 3 W; H to 1 W (×2); C to 1 W", "H*": "H to 3 W"}, "along_the_path": {"before": {"eV_against_the_top_on_the_structures_mesh": -0.42, "parting_C1–H3_Å": 1.14, "bonded": "C to 3 W; H to 1 W (×3); C to 1 W"}, "top": {"eV_against_the_top_on_the_structures_mesh": 0.0, "parting_C1–H3_Å": 1.65, "bonded": "C to 3 W; H to 1 W (×3); C to 1 W"}, "after": {"eV_against_the_top_on_the_structures_mesh": -0.85, "parting_C1–H3_Å": 2.83, "bonded": "C to 3 W; H to 1 W (×2); H to 2 W; C to 1 W"}}, "at_the_top": {"bonds_to_the_slab_Å": {"C1–W(s)": [2.21, 2.26, 2.27], "H2–W(s)": [2.04], "H3–W(s)": [1.8], "C4–W(s)": [2.53], "H5–W(s)": [2.01]}, "own_bonds_Å": {"C1–H2": 1.16, "C1–C4": 1.52, "C4–H5": 1.17, "C4–C7": 1.53, "C7–C10": 1.52}, "bader_charge_e": -0.79, "bader_charges_e": {"C1": -0.64, "C4": -0.01, "C7": 0.05, "C10": 0.03}, "work_function_eV": {"clean": 5.02, "with_it": 4.33}, "d_band_centre_of_the_bonded_atoms_when_clean_eV": 0.0, "largest_move_of_a_slab_atom_Å": 0.1, "wavenumbers_cm-1": "894i 56 58 119 177 216 235 279 365 413 524 579 669 756 812 870 995 1039 1062 1077 1183 1223 1250 1276 1308 1366 1410 1444 1446 1545 1683 2188 2341 2847 2928 2937 2946 2992 3019", "structure_Å": "C1 0.00 0.00 1.52; H2 -0.34 -1.02 1.95; H3 -1.39 0.82 1.85; C4 0.98 0.57 2.53; H5 1.84 1.19 2.03; H6 0.50 1.37 3.12; C7 1.69 -0.46 3.41; H8 0.95 -0.90 4.10; H9 2.05 -1.29 2.76; C10 2.86 0.14 4.17; H11 3.63 0.53 3.48; H12 3.35 -0.61 4.81; H13 2.54 0.97 4.82; W(s) -0.34 -1.67 0.02; W(s) -1.34 0.97 0.06; W(s) 1.47 0.92 0.07"}}, "run_times": ["a search for a fragment's poses with the learned potential PET-MAD (77 atoms): 381 s on 16 vCPUs (AMD EPYC).", "a search for a step's saddles with the learned potential PET-MAD (77 atoms): 900 s on 16 vCPUs (AMD EPYC).", "rev-vdW-DF2 search for a saddle and its ends in our DFT code, with the learned potential PET-MAD choosing the steps, 2 runs (77 atoms): 1,002 to 3,384 s each on 16 vCPUs (Intel Xeon).", "rev-vdW-DF2 relaxation of a slab in our DFT code (64 atoms): 78 s on 16 vCPUs (Intel Xeon).", "rev-vdW-DF2 single point on a slab in our DFT code, with a search for lower electronic states, 3 runs (64 to 77 atoms): 57 to 514 s each on 16 vCPUs (AMD EPYC, Intel Xeon).", "r²SCAN+rVV10 single point on a slab in our DFT code, with a search for lower electronic states, 2 runs (64 to 77 atoms): 232 to 320 s each on 16 vCPUs (AMD EPYC, Intel Xeon).", "optB88-vdW single point on a slab in our DFT code, with a search for lower electronic states, 2 runs (64 to 77 atoms): 48 to 107 s each on 16 vCPUs (AMD EPYC).", "RPBE single point on a slab in our DFT code, with a search for lower electronic states, 2 runs (64 to 77 atoms): 58 to 150 s each on 16 vCPUs (Intel Xeon).", "searches for saddles and their ends with a learned potential, and not DFT (77 atoms): 16 s on one shared H100.", "rev-vdW-DF2 force constants of an adsorbate by finite differences in our DFT code, 3 runs (77 atoms): 1,737 to 2,550 s each on 16 vCPUs (Intel Xeon)."]}